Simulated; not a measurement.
{"formula": "WSe2", "space_group": "P-6m2", "property": "lattice thermal conductivity", "of": {"temperature_K": 300}, "method": {"name": "harmonic phonons by finite displacements in r²SCAN+rVV10", "program": "Our DFT code for the forces and phonopy 4.13 for the interpolation, with our own scripts for the force constants and sums", "known_error": "In our tests of r²SCAN, 11 of 136 crystals with a measured structure had an imaginary mode, and in 7 crystals whose lowest mode was at 20i to 73i cm⁻¹, VASP's lay within 9 cm⁻¹ of it."}, "notes": ["The values leave out spin–orbit coupling.", "The remaining notes are on the crystal's structure and ground state.", "The gap in r²SCAN+rVV10 is typically 20 to 30% too narrow, by our tests."], "caution": "Some of these results are doubtful; see the notes after them.", "structure": {"cell": {"a": 3.299, "c": 20.329}, "sites": [["W", "1a", 0, 0, 0], ["W", "2h", "1/3", "2/3", 0.3234], ["Se", "2g", 0, 0, 0.2415], ["Se", "2g", 0, 0, 0.4053], ["Se", "2h", "1/3", "2/3", 0.0819]], "relaxed_in": "r²SCAN+rVV10", "starting_structure": "a calculated one from the Alexandria database"}, "values": {"conductivity_W_per_m_K": null}, "ground_state": {"method": "r²SCAN+rVV10", "program": "our DFT code", "energy_above_hull_meV_per_atom": 9, "magnetic_order": "none"}, "notes_on_the_results": {"notes": ["No conductivity was calculated, since the Boltzmann equation needs every phonon to be real.", "There are imaginary modes at 1 of the 4 wavevectors that were calculated. The lowest calculated mode is 8i cm⁻¹ at A. It has 54% of its kinetic energy on W and 46% on Se, and moves the atoms mostly perpendicular to c. So the crystal would probably distort at 0 K, unless zero-point motion prevents it. Heat can make such a structure stable, which harmonic phonons can't show.", "The remaining notes are on the crystal's structure and ground state.", "The crystal lies 9 meV per atom above another structure of this formula, a measured one (COD 9012193) in space group P6_3/mmc."]}, "run_times": {"this_property": ["Our DFT code, r²SCAN+rVV10 single point (9 atoms, 200 k-points): 38 s on 4 vCPUs (AMD EPYC).", "Our DFT code, r²SCAN+rVV10 single point, 33 runs: from 22 s (9 atoms, 200 k-points) to 42 s (18 atoms, 100 k-points) on 16 vCPUs (AMD EPYC), summing to 18 min.", "Our DFT code, r²SCAN DFPT permittivity and Born charges with their ground state (9 atoms, 128 k-points, 242-point k-mesh for the density and further k-points of its own for the field's response): 48 s on 16 vCPUs (AMD EPYC).", "phonopy, phonon spectrum and thermal properties from given force constants (9 atoms): 2 s on 4 vCPUs (Intel Xeon).", "phonopy, phonon density of states from given force constants (9 atoms): 1 s on 4 vCPUs (Intel Xeon).", "Together these used 5.0 vCPU-hours."]}}